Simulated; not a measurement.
{"formula": "BaZn(SeO4)2", "space_group": "R-3", "property": "infrared spectrum", "method": {"name": "r²SCAN, from the harmonic vibrations at Γ and the Born charges", "program": "dft", "known_error": "In our tests of r²SCAN on 200 measured infrared and Raman lines of 41 crystals, half of the frequencies were within 1.6% and nine in ten within 7%, soft ones worst, but no intensity was compared with a measurement."}, "notes": ["By symmetry, the optical modes are 5Ag + 5Eg, seen in Raman spectra alone; and 6Au + 6Eu, seen in infrared spectra alone.", "Only a few kinds of bond are examined in naming a mode's motion, so it may also stretch others.", "The lines are at their harmonic, transverse frequencies. Stability away from Γ wasn't calculated. Intensities are areas, averaged over directions and for a mole of the formula as it's written. A relative one has the largest as 100, and is null where symmetry forbids the line. Brackets give the direction of the field that is absorbed. Only the main shares of the kinetic energy are given.", "The remaining notes are on the crystal's structure and ground state.", "The gap in r²SCAN is typically 20 to 30% too narrow, by our tests."], "structure": {"cell": {"a": 5.031, "c": 22.607}, "sites": [["Ba", "3a", 0, 0, 0], ["Zn", "3b", 0, 0, 0.5], ["Se", "6c", 0, 0, 0.2415], ["O", "6c", 0, 0, 0.3146], ["O", "18f", 0.013, 0.3567, 0.8882]], "relaxed_in": "r²SCAN", "starting_structure": "a calculated one from the Alexandria database"}, "values": {"infrared_active_lines": 12, "strongest_line_cm-1": 853, "its_intensity_km_per_mol": 1945, "total_intensity_km_per_mol": 5037, "highest_polar_longitudinal_frequency_cm-1": 911, "lines": [{"frequency_cm-1": 86, "symmetry": "Eu (⊥ c)", "relative_intensity": 4, "raman_active": false, "kinetic_energy": "Ba 63%, O 17%"}, {"frequency_cm-1": 93, "symmetry": "Au (∥ c)", "relative_intensity": 6, "raman_active": false, "kinetic_energy": "Ba 69%, O 16%, Se 15%"}, {"frequency_cm-1": 117, "symmetry": "Eg", "relative_intensity": null, "raman_active": true, "kinetic_energy": "Se 53%, O 47%", "motion": "shifts SeO₄ groups"}, {"frequency_cm-1": 121, "symmetry": "Eu (⊥ c)", "relative_intensity": 5, "raman_active": false, "kinetic_energy": "O 79%", "motion": "turns SeO₄ groups"}, {"frequency_cm-1": 146, "symmetry": "Ag", "relative_intensity": null, "raman_active": true, "kinetic_energy": "Se 63%, O 37%", "motion": "shifts SeO₄ groups"}, {"frequency_cm-1": 174, "symmetry": "Au (∥ c)", "relative_intensity": 4, "raman_active": false, "kinetic_energy": "Zn 62%, O 33%"}, {"frequency_cm-1": 177, "symmetry": "Eu (⊥ c)", "relative_intensity": 23, "raman_active": false, "kinetic_energy": "Zn 62%, O 27%"}, {"frequency_cm-1": 186, "symmetry": "Eg", "relative_intensity": null, "raman_active": true, "kinetic_energy": "O 96%", "motion": "turns SeO₄ groups"}, {"frequency_cm-1": 268, "symmetry": "Au (∥ c)", "relative_intensity": 0, "raman_active": false, "kinetic_energy": "O 68%, Zn 23%", "motion": "turns SeO₄ groups"}, {"frequency_cm-1": 281, "symmetry": "Ag", "relative_intensity": null, "raman_active": true, "kinetic_energy": "O 94%", "motion": "turns SeO₄ groups"}, {"frequency_cm-1": 336, "symmetry": "Eu (⊥ c)", "relative_intensity": 6, "raman_active": false, "kinetic_energy": "O 95%", "motion": "bends SeO₄ groups"}, {"frequency_cm-1": 358, "symmetry": "Eg", "relative_intensity": null, "raman_active": true, "kinetic_energy": "O 97%", "motion": "bends SeO₄ groups"}, {"frequency_cm-1": 386, "symmetry": "Au (∥ c)", "relative_intensity": 24, "raman_active": false, "kinetic_energy": "O 77%, Se 22%", "motion": "bends SeO₄ groups"}, {"frequency_cm-1": 428, "symmetry": "Ag", "relative_intensity": null, "raman_active": true, "kinetic_energy": "O 90%", "motion": "bends SeO₄ groups"}, {"frequency_cm-1": 434, "symmetry": "Eg", "relative_intensity": null, "raman_active": true, "kinetic_energy": "O 81%, Se 19%", "motion": "bends SeO₄ groups"}, {"frequency_cm-1": 435, "symmetry": "Eu (⊥ c)", "relative_intensity": 40, "raman_active": false, "kinetic_energy": "O 76%, Se 22%", "motion": "bends SeO₄ groups"}, {"frequency_cm-1": 831, "symmetry": "Au (∥ c)", "relative_intensity": 33, "raman_active": false, "kinetic_energy": "O 89%", "motion": "stretches Se–O"}, {"frequency_cm-1": 839, "symmetry": "Eg", "relative_intensity": null, "raman_active": true, "kinetic_energy": "O 79%, Se 21%", "motion": "stretches Se–O antisymmetrically"}, {"frequency_cm-1": 840, "symmetry": "Ag", "relative_intensity": null, "raman_active": true, "kinetic_energy": "O 100%", "motion": "stretches Se–O symmetrically"}, {"frequency_cm-1": 840, "symmetry": "Au (∥ c)", "relative_intensity": 14, "raman_active": false, "kinetic_energy": "O 91%", "motion": "stretches Se–O"}, {"frequency_cm-1": 853, "symmetry": "Eu (⊥ c)", "relative_intensity": 100, "raman_active": false, "kinetic_energy": "O 80%, Se 20%", "motion": "stretches Se–O antisymmetrically"}, {"frequency_cm-1": 888, "symmetry": "Ag", "relative_intensity": null, "raman_active": true, "kinetic_energy": "O 78%, Se 22%", "motion": "stretches Se–O antisymmetrically"}]}, "ground_state": {"method": "r²SCAN", "program": "dft", "energy_above_hull_meV_per_atom": 23, "magnetic_order": "none"}, "notes_on_the_results": {"notes": ["The Born charges, as means over directions and each element's atoms, are 2.70 for Ba, 2.66 for Zn, 3.39 for Se and −1.52 for O. A line's dipole needn't follow from the mean Born charges, since their principal values run from −2.23 to −0.98 for O."]}, "run_times": {"this_property": ["r²SCAN DFPT Γ-point phonons, permittivity and Born charges with their ground state (12 atoms, 64 k-points, further k-points of its own for the field's response): 19 s on 16 vCPUs (Intel Xeon)."]}}